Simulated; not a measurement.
{"formula": "K2SiF6", "space_group": "P6_3mc", "property": "effective masses", "method": {"name": "r²SCAN without spin–orbit coupling or phonons, as the bare bands' conductivity masses, averaged over each edge's carriers at 300 K", "program": "The DFT code and BoltzTraP2 26.3.1", "known_error": "We have no test on bands as narrow as its holes', whose masses depend strongly on the functional, and whose real carriers often hop as small polarons, while in our tests the electrons' masses of 12 semiconductors were 8% off HSE06's."}, "notes": ["A carrier's mass is the harmonic mean over directions.", "The distance to the next band is the least at one k-point, among the states within 0.1 eV of the edge.", "The remaining notes are on the crystal's structure and ground state.", "The gap of a halide in r²SCAN is typically 25 to 35% too narrow, by our tests."], "values": {"electron_mass_mₑ": 0.56, "electron_density_of_states_mass_mₑ": 0.55, "effective_density_of_conduction_states_at_300_K_per_cm3": 1e+19, "conduction_bottom_at": "Γ", "distance_to_the_next_conduction_band_eV": 1.7, "hole_mass_mₑ": 19, "hole_masses_by_direction_mₑ": {"in the ab plane": 17, "along c": 27}, "hole_density_of_states_mass_mₑ": 25, "effective_density_of_valence_states_at_300_K_per_cm3": 3.1e+21, "valence_top_at": "Γ", "distance_to_the_next_valence_band_eV": 0.0}, "structure": {"cell": {"a": 5.596, "c": 9.142}, "sites": [["K", "2a", 0, 0, 0], ["K", "2b", "1/3", "2/3", 0.2214], ["Si", "2b", "1/3", "2/3", 0.8393], ["F", "6c", 0.1887, 0.8113, 0.7351], ["F", "6c", 0.4756, 0.5244, 0.9479]], "relaxed_in": "r²SCAN", "starting_structure": "a measured one from the Crystallography Open Database"}, "ground_state": {"method": "r²SCAN", "program": "dft", "energy_above_hull_meV_per_atom": 0, "magnetic_order": "none"}, "notes_on_the_results": {"notes": ["Two bands meet at the valence top."]}, "run_times": {"this_property": ["r²SCAN single point with band energies, 3 runs (18 atoms, 48 k-points): from 17 s (bands at 28 k-points) to 28 s (bands at 47 k-points) on 4 vCPUs (AMD EPYC), summing to 64 s.", "r²SCAN single point with band energies, 2 runs (18 atoms, 48 k-points, bands at 320 k-points): 22 to 25 s each on 16 vCPUs (AMD EPYC).", "BoltzTraP2, band interpolation and Boltzmann transport (18 atoms, 7 bands, 81 irreducible k-points): 6 s on 4 vCPUs (AMD EPYC).", "Together these used 17 vCPU-minutes."]}}